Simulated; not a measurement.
{"formula": "EuF2", "space_group": "Fm-3m", "property": "the elastic constants, and the bulk, shear and Young's moduli, in a hybrid", "method": {"name": "small strains in a hybrid, starting from the crystal as relaxed in PBE0", "program": "dft", "run_in": "PBE0", "as_run": ["The DFT code strained the relaxed crystal in PBE0. Its stresses aren't corrected for its coarse k-mesh, since r²SCAN may not hold this insulator's state."], "in_general": "The crystal is strained slightly along each independent direction, in the hybrid that relaxed it and its own magnetic order. Each cell's atoms are relaxed on a coarse k-mesh, and r²SCAN's change of stress on a fine one corrects for that, except in a magnetic or correlated insulator, or where a strain nearly closes r²SCAN's gap. The moduli are Hill's means at 0 K. The DFT code relaxes the crystal and each strained cell's atoms, and gives the stresses. Our own scripts combine them and fit the constants."}, "notes": ["The DFT code strained the relaxed crystal in PBE0. Its stresses aren't corrected for its coarse k-mesh, since r²SCAN may not hold this insulator's state."], "values": {"bulk_modulus_in_GPa": 70, "shear_modulus_in_GPa": 32, "Young's_modulus_in_GPa": 84}, "structure": {"cell": {"a": 5.856}, "sites": [["Eu", "4a", 0, 0, 0], ["F", "8c", 0.25, 0.25, 0.25]], "relaxed_in": "PBE0", "starting_structure": "a measured one from the Crystallography Open Database"}, "notes_on_the_results": {"notes": ["Elastic constants in GPa (atoms relaxed under strains of about 1%, averaged over magnetic domains): C₁₁ = 119, C₁₂ = 45.5, C₄₄ = 29.7.", "A polycrystal, by Hill's mean: bulk modulus 70.2 GPa, shear modulus 32.4 GPa, Young's modulus 84.2 GPa, Poisson's ratio 0.30."]}, "run_times": {"this_calculation": ["PBE0 relaxation in a fixed cell for the elastic constants, 5 runs (6 atoms, 72 k-points, spin-polarised): from 28 s (1 step) to 4.6 min (4 steps) on 16 vCPUs, summing to 10 min."]}}